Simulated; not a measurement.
{"material": "amorphous Be₀.₆Sr₀.₄O₁ on monolayer MoTe₂", "family": "amorphous insulators on monolayer channels", "design": {"channel": "MoTe2", "host": "Be", "guest": "Sr", "share": 0.4, "nitrogen": 0}, "what": "one periodic stack of amorphous Be₀.₆Sr₀.₄O₁ and monolayer MoTe₂, with two interfaces", "formula": "Be51Mo12Sr34H8O89Te24", "method": "A stack is periodic, with one perfect trigonal prismatic sheet of 12 formula units between the two faces of a film of the insulator. The film was melted and quenched alone by the learned potential PET-MAD, with every mass set to 25 u, and four hydrogens on each face, which extra anions balance (two H₂O in an oxide). Restraints kept it within 21 Å, the anions apart, and each hydrogen on an anion near its face. That potential, with D3's dispersion, laid the sheet on the film and set the stack's height. Then r²SCAN+rVV10 relaxed its atoms for up to about eight steps at Γ, and r²SCAN at one other k-point lined up the sheet and the film's middle by the potentials at their atoms. The insulator's edges are medians over 6 cells of the glass alone, which PET-MAD quenched and r²SCAN relaxed. They are from PBE0 with 1/ε∞ of exact exchange, in one snapshot of PET-MAD's zero-point and 300 K vibrations. The sheet is cut from the 2H crystal, as r²SCAN+rVV10 relaxes that. Its edges are the free sheet's in HSE06, each moved as spin–orbit coupling moves r²SCAN's. The code is our DFT code, but for the crystal, the spin–orbit shifts and the glass's ε∞, which are VASP's.", "check_against_measurements": {"summary": "This method failed its check, against 20 barriers for holes by photoemission on MoS₂ and WS₂ of one or more layers. A change of insulator was 1.31 eV off (root mean square), where 0.5 was allowed and predicting no change gives 1.28. The values were 1.0 eV off, and the worst, one each of TiO₂ and ZnO, 2.5 eV. Three changes of channel on silica were 0.95 eV off, against 0.57. Six conduction edges by internal photoemission were from 0.4 eV too low to 1.4 eV too high. These figures are from before hydrogen was tethered to the anions in the melt. The channel's gap, which the barrier for electrons subtracts, is unchecked, as are the density, the permittivity and the bonds.", "properties": {}}, "caveats": ["The barriers rest on the dipoles of the film's faces, which the potential and the assumed amount of hydrogen set, and the standard errors leave that out. The potential feels no long-range field, and nothing keeps a film unpolarised. So a stack's barriers are for the film's middle, between faces whose own can differ by 2 eV. An insulator that is grown on a sheet may meet it quite differently, and its screening of the sheet's gap isn't included.", "A stack has a gap if r²SCAN gives it over 0.3 eV at its one k-point. The others are averaged in, and the mean is unsound if they are the majority.", "By our own rule, a cell is partly crystallised if its cations' strongest Bragg peak is over half a perfect crystal's. Glassy ones have 0.15 to 0.4 of it, and some lie between.", "The hybrid's gaps of these glasses can miss those of real films by about 2 eV either way. Silica's is 9.9 eV against a measured 8.9 (Afanas'ev and Stesmans, 2000).", "The quick quench leaves defects in some films, such as molecules of water, or silicon with under four anions."], "this_stack": {"electron_barrier_ev": 3.415, "hole_barrier_ev": 1.418, "r2scan_gap_at_one_k_point_ev": 0.976}, "mean_of_all_stacks": {"electron_barrier_ev": 3.3, "hole_barrier_ev": 1.53, "percent_with_a_gap": 100.0}, "partly_crystallised": false, "strongest_bragg_peak_of_the_cations": 0.114, "closest_pair_across_without_hydrogen": {"atoms": "Te–O", "angstrom": 3.14}, "hydrogens_on_no_anion": 0, "oxygens_with_two_or_more_hydrogens": 0, "quench_ps": 15.3, "structure_from_learned_potential": {"lattice_angstrom": [[12.271, 0.0, 0.0], [-6.135, 10.627, 0.0], [0.0, 0.0, 26.632]], "sites_fractional": [["Mo", 0.1716, 0.6902, 0.0715], ["Te", 0.8401, 0.3586, 0.0033], ["Te", 0.8397, 0.356, 0.1391], ["Mo", 0.3358, 0.0222, 0.0709], ["Te", 0.0049, 0.6895, 0.0044], ["Te", 0.0059, 0.6893, 0.1401], ["Mo", 0.1732, 0.1914, 0.0718], ["Te", 0.8376, 0.855, 0.0056], ["Te", 0.8397, 0.8578, 0.1401], ["Mo", 0.34, 0.5245, 0.0726], ["Te", 0.006, 0.1891, 0.0041], ["Te", 0.0066, 0.1918, 0.139], ["Mo", 0.5065, 0.8574, 0.0713], ["Te", 0.1735, 0.5234, 0.0047], ["Te", 0.1699, 0.5215, 0.1382], ["Mo", 0.5063, 0.3606, 0.0726], ["Te", 0.1695, 0.0217, 0.0042], ["Te", 0.1702, 0.0236, 0.1386], ["Mo", 0.6715, 0.69, 0.0734], ["Te", 0.3402, 0.3592, 0.0049], ["Te", 0.3389, 0.3568, 0.1402], ["Mo", 0.8397, 0.0238, 0.0723], ["Te", 0.5061, 0.6893, 0.005], ["Te", 0.5049, 0.692, 0.1403], ["Mo", 0.6761, 0.1911, 0.0708], ["Te", 0.3386, 0.8561, 0.0037], ["Te", 0.3396, 0.858, 0.137], ["Mo", 0.8393, 0.5231, 0.0723], ["Te", 0.5049, 0.1924, 0.0059], ["Te", 0.5073, 0.1897, 0.1362], ["Mo", 0.0049, 0.8553, 0.0723], ["Te", 0.6726, 0.5249, 0.0054], ["Te", 0.6732, 0.5233, 0.1408], ["Mo", 0.0047, 0.3563, 0.071], ["Te", 0.6737, 0.0222, 0.0038], ["Te", 0.6727, 0.0247, 0.1391], ["Be", 0.028, 0.3857, 0.4373], ["Sr", 0.3938, 0.125, 0.8825], ["O", 0.2586, 0.2164, 0.8962], ["O", 0.2867, 0.4668, 0.5371], ["O", 0.3697, 0.5599, 0.786], ["Be", 0.878, 0.6068, 0.443], ["O", 0.3569, 0.7065, 0.3554], ["O", 0.7836, 0.4767, 0.4623], ["Be", 0.3558, 0.9158, 0.425], ["Be", 0.4053, 0.0026, 0.6987], ["O", 0.0796, 0.9661, 0.606], ["O", 0.9265, 0.6664, 0.6158], ["O", 0.8524, 0.5463, 0.6958], ["O", 0.7307, 0.4252, 0.6142], ["Sr", 0.6998, 0.6207, 0.6533], ["Sr", 0.5179, 0.0695, 0.5087], ["Be", 0.359, 0.419, 0.5061], ["Sr", 0.3245, 0.8874, 0.2992], ["O", 0.8551, 0.9758, 0.6935], ["O", 0.2787, 0.7132, 0.235], ["O", 0.9084, 0.7231, 0.4773], ["O", 0.8245, 0.9832, 0.5432], ["Sr", 0.8809, 0.123, 0.3878], ["O", 0.2262, 0.0056, 0.7995], ["Be", 0.2967, 0.5667, 0.3367], ["Be", 0.2293, 0.5053, 0.6849], ["Sr", 0.8068, 0.3858, 0.3755], ["Be", 0.7358, 0.8361, 0.3206], ["O", 0.6313, 0.8179, 0.5013], ["Be", 0.4406, 0.9208, 0.6308], ["Be", 0.3738, 0.4273, 0.393], ["O", 0.2707, 0.1708, 0.2833], ["Be", 0.6702, 0.3082, 0.5811], ["O", 0.9397, 0.5165, 0.8133], ["Sr", 0.146, 0.6561, 0.4015], ["O", 0.3311, 0.8689, 0.7288], ["O", 0.1587, 0.396, 0.7266], ["O", 0.4342, 0.2416, 0.8089], ["Sr", 0.8992, 0.8081, 0.5612], ["Sr", 0.8244, 0.6105, 0.776], ["Be", 0.5651, 0.3115, 0.7859], ["Sr", 0.8761, 0.8147, 0.4024], ["O", 0.8975, 0.3438, 0.4599], ["O", 0.6, 0.7582, 0.3444], ["Be", 0.6054, 0.0885, 0.6187], ["O", 0.401, 0.7835, 0.6472], ["Sr", 0.9225, 0.6555, 0.2959], ["Be", 0.7033, 0.8567, 0.5519], ["O", 0.1761, 0.5549, 0.8076], ["Be", 0.3961, 0.0893, 0.6027], ["Be", 0.3389, 0.1398, 0.7705], ["Sr", 0.269, 0.3379, 0.8244], ["Be", 0.0545, 0.7997, 0.4875], ["O", 0.5129, 0.8558, 0.277], ["O", 0.369, 0.1686, 0.4673], ["O", 0.2505, 0.6214, 0.712], ["O", 0.8165, 0.9782, 0.3162], ["Sr", 0.9915, 0.478, 0.7279], ["O", 0.7058, 0.0539, 0.4642], ["Sr", 0.1769, 0.7136, 0.6266], ["Be", 0.2882, 0.7737, 0.8723], ["Be", 0.4774, 0.7383, 0.3164], ["Be", 0.7628, 0.3349, 0.4743], ["Be", 0.1685, 0.9999, 0.5626], ["O", 0.385, 0.1117, 0.7181], ["O", 0.725, 0.2974, 0.5314], ["O", 0.7113, 0.4508, 0.2884], ["O", 0.3854, 0.7378, 0.8568], ["Sr", 0.938, 0.5205, 0.5372], ["Sr", 0.9699, 0.0792, 0.6169], ["O", 0.3189, 0.9087, 0.8609], ["Be", 0.2333, 0.5273, 0.7604], ["O", 0.0892, 0.7522, 0.6998], ["O", 0.2663, 0.4467, 0.3698], ["O", 0.4261, 0.3548, 0.5298], ["O", 0.9841, 0.2769, 0.6475], ["O", 0.5417, 0.1837, 0.5996], ["O", 0.2191, 0.1785, 0.7611], ["Sr", 0.5102, 0.9328, 0.8046], ["Sr", 0.2418, 0.3471, 0.278], ["O", 0.2372, 0.6588, 0.5438], ["Be", 0.0342, 0.4479, 0.315], ["O", 0.5389, 0.0326, 0.6748], ["Be", 0.8702, 0.5201, 0.6377], ["O", 0.199, 0.4451, 0.6344], ["O", 0.8664, 0.9721, 0.4464], ["Be", 0.9489, 0.698, 0.6796], ["O", 0.108, 0.9274, 0.5133], ["Be", 0.3639, 0.2096, 0.5198], ["Be", 0.9032, 0.8983, 0.7204], ["Be", 0.5527, 0.0897, 0.3636], ["Sr", 0.4504, 0.7204, 0.5667], ["Sr", 0.5246, 0.2463, 0.2585], ["O", 0.1718, 0.5146, 0.2958], ["O", 0.6475, 0.2389, 0.4398], ["O", 0.738, 0.0984, 0.7908], ["O", 0.3516, 0.8342, 0.4701], ["O", 0.3322, 0.9631, 0.6315], ["Be", 0.2817, 0.6079, 0.2635], ["Be", 0.087, 0.6145, 0.8247], ["Sr", 0.6417, 0.8954, 0.6726], ["Be", 0.3194, 0.6271, 0.823], ["O", 0.1405, 0.7534, 0.7968], ["O", 0.7508, 0.159, 0.6192], ["O", 0.0926, 0.2919, 0.4291], ["Sr", 0.5327, 0.8227, 0.4242], ["O", 0.6558, 0.2587, 0.7792], ["Sr", 0.0921, 0.0976, 0.4693], ["Sr", 0.9403, 0.1391, 0.757], ["Be", 0.222, 0.427, 0.4372], ["Sr", 0.3205, 0.3245, 0.611], ["Be", 0.6592, 0.119, 0.4257], ["Be", 0.1291, 0.0414, 0.7826], ["O", 0.3954, 0.5951, 0.2845], ["O", 0.9259, 0.6272, 0.3883], ["Be", 0.4802, 0.653, 0.7487], ["Be", 0.1101, 0.3323, 0.3694], ["Sr", 0.5555, 0.3786, 0.4543], ["O", 0.3548, 0.4348, 0.4495], ["O", 0.3924, 0.3659, 0.7001], ["O", 0.8, 0.7549, 0.3135], ["Sr", 0.5972, 0.5654, 0.3086], ["Be", 0.7877, 0.385, 0.269], ["O", 0.0936, 0.9884, 0.3853], ["O", 0.477, 0.1086, 0.3258], ["O", 0.1238, 0.2171, 0.5492], ["O", 0.0285, 0.2546, 0.8384], ["O", 0.1054, 0.7103, 0.4847], ["Sr", 0.163, 0.9811, 0.6858], ["O", 0.0708, 0.2291, 0.3288], ["O", 0.8139, 0.2551, 0.7132], ["O", 0.4924, 0.7827, 0.7403], ["Be", 0.1863, 0.7831, 0.7418], ["O", 0.3576, 0.0359, 0.2337], ["O", 0.6033, 0.4352, 0.756], ["Be", 0.3735, 0.7657, 0.7075], ["Be", 0.1502, 0.3484, 0.5485], ["Be", 0.117, 0.3169, 0.6721], ["O", 0.1448, 0.6689, 0.885], ["O", 0.1634, 0.5052, 0.4604], ["Be", 0.7226, 0.1899, 0.758], ["Sr", 0.8548, 0.1979, 0.535], ["O", 0.5572, 0.6073, 0.7195], ["O", 0.7183, 0.2552, 0.246], ["O", 0.3122, 0.1159, 0.5659], ["Be", 0.8438, 0.2316, 0.66], ["Be", 0.0514, 0.4115, 0.6142], ["Sr", 0.6168, 0.2853, 0.6888], ["Be", 0.1906, 0.5237, 0.5213], ["Be", 0.2207, 0.8861, 0.82], ["O", 0.1073, 0.8526, 0.3106], ["Sr", 0.8244, 0.2966, 0.8478], ["O", 0.0618, 0.4046, 0.5524], ["Be", 0.7623, 0.9595, 0.4846], ["O", 0.4629, 0.3949, 0.3682], ["O", 0.997, 0.9665, 0.7643], ["Be", 0.508, 0.4654, 0.7303], ["O", 0.8807, 0.7707, 0.7015], ["Sr", 0.0299, 0.0128, 0.2991], ["O", 0.6751, 0.77, 0.5974], ["Be", 0.2588, 0.261, 0.7134], ["Be", 0.139, 0.9003, 0.3643], ["O", 0.6223, 0.1844, 0.8919], ["O", 0.5338, 0.9631, 0.5838], ["Sr", 0.7014, 0.0692, 0.2768], ["Be", 0.237, 0.742, 0.5013], ["O", 0.1553, 0.2116, 0.6719], ["Sr", 0.3354, 0.146, 0.3767], ["O", 0.2499, 0.8946, 0.3897], ["O", 0.4955, 0.0075, 0.4113], ["O", 0.0264, 0.4091, 0.3721], ["O", 0.9883, 0.4918, 0.6286], ["O", 0.6959, 0.1344, 0.3649], ["O", 0.9244, 0.4507, 0.2913], ["H", 0.4765, 0.8226, 0.2446], ["H", 0.3092, 0.0017, 0.2038], ["H", 0.197, 0.6857, 0.2209], ["H", 0.2854, 0.1106, 0.2639], ["H", 0.1935, 0.1932, 0.9207], ["H", 0.0124, 0.1959, 0.8653], ["H", 0.6335, 0.1581, 0.9245], ["H", 0.1392, 0.5999, 0.904]]}, "structure_after_r2scan": {"lattice_angstrom": [[12.271, 0.0, 0.0], [-6.135, 10.627, 0.0], [0.0, 0.0, 26.632]], "sites_fractional": [["Mo", 0.2046, 0.7237, 0.0664], ["Te", 0.8707, 0.3823, 0.9969], ["Te", 0.8707, 0.3807, 0.137], ["Mo", 0.3781, 0.0479, 0.0655], ["Te", 0.0371, 0.715, 0.9974], ["Te", 0.0385, 0.7141, 0.1364], ["Mo", 0.2055, 0.226, 0.0663], ["Te", 0.87, 0.8809, 0.9981], ["Te", 0.8712, 0.882, 0.1374], ["Mo", 0.3801, 0.5491, 0.0677], ["Te", 0.0373, 0.2141, 0.9975], ["Te", 0.0391, 0.2169, 0.1361], ["Mo", 0.5299, 0.8739, 0.0667], ["Te", 0.2051, 0.5478, 0.0028], ["Te", 0.2013, 0.5456, 0.1301], ["Mo", 0.5293, 0.3766, 0.0675], ["Te", 0.2004, 0.046, 0.0029], ["Te", 0.2025, 0.0489, 0.1291], ["Mo", 0.7043, 0.7254, 0.068], ["Te", 0.3725, 0.3848, 0.9975], ["Te", 0.3706, 0.3822, 0.1369], ["Mo", 0.8814, 0.0482, 0.0676], ["Te", 0.5376, 0.7149, 0.998], ["Te", 0.5369, 0.7167, 0.1369], ["Mo", 0.7068, 0.2249, 0.0668], ["Te", 0.3716, 0.8809, 0.9967], ["Te", 0.3722, 0.8841, 0.1346], ["Mo", 0.8803, 0.5477, 0.0671], ["Te", 0.5392, 0.2195, 0.9987], ["Te", 0.5373, 0.2139, 0.1339], ["Mo", 0.026, 0.8705, 0.0674], ["Te", 0.7052, 0.5509, 0.0035], ["Te", 0.7058, 0.5498, 0.1319], ["Mo", 0.0269, 0.3715, 0.0662], ["Te", 0.7069, 0.0488, 0.0033], ["Te", 0.7055, 0.0492, 0.1313], ["Be", 0.0248, 0.383, 0.4375], ["Sr", 0.3768, 0.1105, 0.8825], ["O", 0.2569, 0.219, 0.901], ["O", 0.2772, 0.4608, 0.5383], ["O", 0.3643, 0.555, 0.7894], ["Be", 0.8776, 0.6057, 0.4437], ["O", 0.3551, 0.7075, 0.3542], ["O", 0.7847, 0.4737, 0.4624], ["Be", 0.3517, 0.9118, 0.4239], ["Be", 0.4063, 0.9996, 0.7077], ["O", 0.0717, 0.9626, 0.6077], ["O", 0.9175, 0.66, 0.6179], ["O", 0.8431, 0.5382, 0.698], ["O", 0.7239, 0.4178, 0.615], ["Sr", 0.6919, 0.6162, 0.6549], ["Sr", 0.5107, 0.0632, 0.5091], ["Be", 0.3554, 0.4196, 0.5073], ["Sr", 0.3232, 0.8892, 0.2985], ["O", 0.8453, 0.9673, 0.6956], ["O", 0.2809, 0.715, 0.2319], ["O", 0.9032, 0.7214, 0.4778], ["O", 0.8202, 0.9772, 0.5437], ["Sr", 0.8783, 0.1231, 0.3891], ["O", 0.2174, 0.9995, 0.804], ["Be", 0.2961, 0.5674, 0.3357], ["Be", 0.2229, 0.5015, 0.688], ["Sr", 0.8044, 0.3833, 0.376], ["Be", 0.7346, 0.8372, 0.3203], ["O", 0.6258, 0.8139, 0.502], ["Be", 0.4281, 0.9147, 0.632], ["Be", 0.3726, 0.4288, 0.3939], ["O", 0.2698, 0.1726, 0.2831], ["Be", 0.6639, 0.3007, 0.5815], ["O", 0.9295, 0.5034, 0.8163], ["Sr", 0.1443, 0.6539, 0.4012], ["O", 0.3226, 0.8638, 0.7322], ["O", 0.1526, 0.3901, 0.7296], ["O", 0.4264, 0.238, 0.8121], ["Sr", 0.8942, 0.804, 0.5628], ["Sr", 0.8157, 0.601, 0.7783], ["Be", 0.5566, 0.3064, 0.7877], ["Sr", 0.8704, 0.8116, 0.4028], ["O", 0.8914, 0.3326, 0.4583], ["O", 0.599, 0.7596, 0.3445], ["Be", 0.5968, 0.0816, 0.6193], ["O", 0.3904, 0.7777, 0.6501], ["Sr", 0.9195, 0.6548, 0.2969], ["Be", 0.6974, 0.8518, 0.5529], ["O", 0.1689, 0.5456, 0.812], ["Be", 0.3875, 0.084, 0.6017], ["Be", 0.3311, 0.1363, 0.7733], ["Sr", 0.2593, 0.3321, 0.8257], ["Be", 0.0491, 0.7943, 0.4886], ["O", 0.5141, 0.8589, 0.2766], ["O", 0.3683, 0.1674, 0.4692], ["O", 0.2429, 0.6164, 0.7163], ["O", 0.8153, 0.9796, 0.3162], ["Sr", 0.9828, 0.4696, 0.7291], ["O", 0.6989, 0.0484, 0.4646], ["Sr", 0.1682, 0.7092, 0.6267], ["Be", 0.2749, 0.7608, 0.8754], ["Be", 0.4771, 0.7405, 0.3161], ["Be", 0.7595, 0.3296, 0.4743], ["Be", 0.1645, 0.9949, 0.5653], ["O", 0.3815, 0.1063, 0.7229], ["O", 0.7218, 0.2933, 0.5318], ["O", 0.7075, 0.4497, 0.2867], ["O", 0.3762, 0.7281, 0.8623], ["Sr", 0.9268, 0.5155, 0.5403], ["Sr", 0.96, 0.0728, 0.6195], ["O", 0.3011, 0.8938, 0.8647], ["Be", 0.2266, 0.5219, 0.7639], ["O", 0.0814, 0.7438, 0.7013], ["O", 0.2666, 0.4467, 0.3681], ["O", 0.4218, 0.355, 0.531], ["O", 0.976, 0.2723, 0.6501], ["O", 0.5346, 0.1761, 0.5992], ["O", 0.2134, 0.1718, 0.7624], ["Sr", 0.5078, 0.9299, 0.8116], ["Sr", 0.2419, 0.3488, 0.2794], ["O", 0.2316, 0.6568, 0.5445], ["Be", 0.0328, 0.4482, 0.3145], ["O", 0.5266, 0.0265, 0.676], ["Be", 0.8615, 0.5129, 0.6399], ["O", 0.1913, 0.4416, 0.6374], ["O", 0.8607, 0.9691, 0.4464], ["Be", 0.9397, 0.6901, 0.6822], ["O", 0.1062, 0.9205, 0.5158], ["Be", 0.3603, 0.2093, 0.5214], ["Be", 0.8944, 0.8906, 0.7229], ["Be", 0.5504, 0.0878, 0.3633], ["Sr", 0.4446, 0.7206, 0.5687], ["Sr", 0.5207, 0.2449, 0.2586], ["O", 0.1707, 0.5169, 0.2946], ["O", 0.6424, 0.2356, 0.4398], ["O", 0.733, 0.0941, 0.7918], ["O", 0.3437, 0.8285, 0.4689], ["O", 0.3181, 0.9525, 0.6257], ["Be", 0.2818, 0.6108, 0.2626], ["Be", 0.0752, 0.6024, 0.8273], ["Sr", 0.6314, 0.8888, 0.6746], ["Be", 0.3127, 0.619, 0.8272], ["O", 0.1281, 0.7425, 0.7989], ["O", 0.7428, 0.1519, 0.6201], ["O", 0.0926, 0.2907, 0.4286], ["Sr", 0.529, 0.8204, 0.4248], ["O", 0.6464, 0.2516, 0.7819], ["Sr", 0.084, 0.0891, 0.4722], ["Sr", 0.9349, 0.1349, 0.7568], ["Be", 0.2178, 0.4242, 0.4401], ["Sr", 0.3102, 0.321, 0.6114], ["Be", 0.6548, 0.1162, 0.4261], ["Be", 0.1214, 0.0349, 0.7842], ["O", 0.3953, 0.5972, 0.2836], ["O", 0.9238, 0.6269, 0.3883], ["Be", 0.4729, 0.6491, 0.7514], ["Be", 0.1097, 0.3339, 0.3693], ["Sr", 0.5551, 0.379, 0.4568], ["O", 0.3523, 0.4375, 0.4505], ["O", 0.3858, 0.3581, 0.7001], ["O", 0.7983, 0.7556, 0.3128], ["Sr", 0.5946, 0.5653, 0.3098], ["Be", 0.785, 0.385, 0.2676], ["O", 0.0895, 0.9851, 0.3857], ["O", 0.4755, 0.1073, 0.3248], ["O", 0.1076, 0.2113, 0.5499], ["O", 0.0184, 0.2405, 0.8417], ["O", 0.0963, 0.7018, 0.4841], ["Sr", 0.159, 0.9732, 0.6864], ["O", 0.068, 0.2313, 0.328], ["O", 0.8025, 0.2502, 0.7139], ["O", 0.4852, 0.7794, 0.7439], ["Be", 0.1767, 0.7729, 0.7438], ["O", 0.3528, 0.0367, 0.2307], ["O", 0.5939, 0.4288, 0.757], ["Be", 0.3657, 0.7609, 0.7107], ["Be", 0.1397, 0.3442, 0.5491], ["Be", 0.1096, 0.3123, 0.6742], ["O", 0.1333, 0.6534, 0.8887], ["O", 0.1584, 0.5025, 0.4614], ["Be", 0.7145, 0.1848, 0.7592], ["Sr", 0.8512, 0.1928, 0.5354], ["O", 0.5453, 0.6011, 0.7202], ["O", 0.7162, 0.257, 0.242], ["O", 0.3042, 0.1181, 0.5678], ["Be", 0.8348, 0.2264, 0.6611], ["Be", 0.044, 0.4075, 0.6165], ["Sr", 0.6085, 0.2804, 0.6898], ["Be", 0.1835, 0.5212, 0.5229], ["Be", 0.2076, 0.8753, 0.8225], ["O", 0.1058, 0.8534, 0.3089], ["Sr", 0.8078, 0.2787, 0.85], ["O", 0.054, 0.4031, 0.5541], ["Be", 0.7566, 0.9542, 0.4851], ["O", 0.4629, 0.3955, 0.3703], ["O", 0.9894, 0.9605, 0.7665], ["Be", 0.4992, 0.4595, 0.7307], ["O", 0.8715, 0.762, 0.7048], ["Sr", 0.0287, 0.0148, 0.3012], ["O", 0.6673, 0.7656, 0.5989], ["Be", 0.2518, 0.2549, 0.7143], ["Be", 0.1355, 0.8981, 0.3635], ["O", 0.5917, 0.1229, 0.8868], ["O", 0.5261, 0.9547, 0.5857], ["Sr", 0.7034, 0.0734, 0.2771], ["Be", 0.2293, 0.7372, 0.5011], ["O", 0.147, 0.2064, 0.6736], ["Sr", 0.3345, 0.1439, 0.3791], ["O", 0.2468, 0.8928, 0.3884], ["O", 0.4913, 0.0043, 0.4105], ["O", 0.0266, 0.4108, 0.3719], ["O", 0.9805, 0.4866, 0.6312], ["O", 0.6937, 0.1335, 0.3649], ["O", 0.9207, 0.4477, 0.2905], ["H", 0.4763, 0.8257, 0.2443], ["H", 0.2849, 0.9961, 0.2071], ["H", 0.1984, 0.6882, 0.2186], ["H", 0.2835, 0.1111, 0.2644], ["H", 0.1754, 0.185, 0.9164], ["H", 0.9946, 0.1738, 0.8658], ["H", 0.5966, 0.0751, 0.9145], ["H", 0.1347, 0.5805, 0.9013]]}, "definitions": "The barrier for holes is the channel's valence edge less the insulator's, and that for electrons is the insulator's conduction edge less the channel's. By our own rule, the glass's valence edge passes over one filled level for every 20 anions, which in oxides usually puts it 0.2 to 0.7 eV under the highest, and with nitrogen can put it further. Its conduction edge passes over up to as many empty levels that are spread over fewer than ten atoms.", "run_times": ["r²SCAN and HSE06 on the channel in our DFT code, 2 runs (3 to 12 atoms): 17 to 235 s each on 16 vCPUs (AMD EPYC, Intel Xeon).", "melt, quench and vibrations of the glass with PET-MAD, 6 runs (126 atoms): 2,627 to 2,854 s each on 4 vCPUs (AMD EPYC).", "r²SCAN relaxation of the glass in our DFT code, 6 runs (126 atoms): 88 to 241 s each on 16 vCPUs (AMD EPYC).", "levels of the glass in our DFT code, once with HSE06 and twice with dielectric-dependent PBE0, 6 runs (126 atoms): 231 to 379 s each on 16 vCPUs (AMD EPYC).", "melt and quench of the film with PET-MAD, 16 runs (182 atoms): 2,975 to 3,681 s each on 4 vCPUs (AMD EPYC).", "relaxation of the sheet on the film with PET-MAD and D3, 16 runs (218 atoms): 754 to 1,053 s each on 4 vCPUs (AMD EPYC).", "r²SCAN+rVV10 relaxation of the stack in our DFT code, 16 runs (218 atoms): 121 to 629 s each on 16 vCPUs (AMD EPYC, Intel Xeon)."]}